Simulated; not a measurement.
{"formula": "Rb2YBiSe4", "space_group": "P2/m", "property": "phonon spectrum", "method": {"name": "harmonic phonons by finite displacements in r²SCAN+rVV10", "program": "The DFT code for the forces and phonopy 4.13 for the interpolation, with our own scripts for the force constants and sums", "known_error": "In our tests of r²SCAN on insulators without moments, the highest optical frequency at Γ, without any longitudinal shift, was typically 1.3% from the measured one (91 crystals) and the entropy at 298 K 1.2% (62), with nine in ten within about 6 and 4%, but one soft polar mode was 30% too low."}, "notes": ["The force constants are from frozen waves at 8 distinct wavevectors, on a superlattice that is at least 8 Å across.", "The LO–TO splitting is from Born charges and ε∞ found by perturbation theory with r²SCAN.", "The optical frequencies at Γ are without the shift of the longitudinal modes.", "On a superlattice under 10 Å across the displacements may be off by 5% or more, since it has few of the long waves on which they rest.", "The sums over the modes are given whether or not the crystal survives to each temperature, and leave out anharmonicity and thermal expansion.", "An instability between the calculated wavevectors could be missed, as could a weak one to a uniform strain.", "The Debye temperature is that of a Debye spectrum with the same mean frequency, and can lie far from the usual one, which rests on the sound waves.", "The dispersion's lines are in the reciprocal axes of the conventional cell, and run from Γ up to the wave that doubles the primitive cell. A point with * is interpolated, which is least sure for the lowest branches, and can make a real mode imaginary. At ζ = 0 the longitudinal modes have their shift for that direction. On a superlattice under 10 Å across, a low mode with * can be off by half or more, as one was in our test of HfVGe.", "Wavevectors q are in the reciprocal axes of the conventional cell.", "The vibrations are calculated without spin–orbit coupling, which can shift them with such heavy atoms.", "The remaining notes are on the crystal's structure and ground state.", "Without spin–orbit coupling, the gap in r²SCAN+rVV10 of a compound of Pb, Bi or Po can be far wider than the real one, as it is in PbTe and Bi₂Te₃.", "With spin–orbit coupling a gap in r²SCAN+rVV10 is usually too narrow, so it needn't be nearer the real one than the gap without."], "values": {"has_imaginary_modes": false, "highest_frequency_cm-1": 212, "optical_frequencies_at_gamma_cm-1": [48, 54, 56, 66, 76, 79, 81, 105, 109, 111, 121, 122, 130, 134, 134, 134, 144, 156, 161, 177, 192], "highest_longitudinal_frequency_at_gamma_cm-1": 212, "frequencies_at_zone_boundary_cm-1": {"q = (0, 0, 1/2)": [31, 34, 54, 59, 59, 61, 66, 74, 83, 85, 96, 97, 98, 113, 125, 133, 134, 137, 138, 144, 159, 171, 178, 207], "q = (1/2, 0, 1/2)": [33, 35, 41, 41, 53, 59, 66, 77, 86, 96, 101, 103, 108, 112, 123, 134, 143, 146, 146, 150, 155, 166, 181, 194], "q = (1/2, 0, 0)": [38, 49, 58, 59, 60, 66, 67, 75, 76, 84, 87, 92, 98, 114, 126, 137, 142, 145, 146, 153, 155, 175, 176, 210], "q = (1/2, 1/2, 1/2)": [45, 48, 53, 56, 58, 74, 77, 81, 82, 94, 109, 114, 117, 123, 126, 127, 131, 132, 134, 151, 151, 160, 175, 185], "q = (0, 1/2, 0)": [46, 49, 60, 68, 69, 76, 78, 84, 90, 100, 103, 103, 119, 121, 122, 133, 136, 136, 141, 147, 150, 160, 166, 184], "q = (1/2, 1/2, 0)": [46, 58, 64, 66, 68, 81, 84, 84, 85, 86, 97, 103, 104, 119, 127, 130, 130, 135, 139, 150, 154, 161, 176, 185], "q = (0, 1/2, 1/2)": [47, 61, 69, 70, 71, 77, 79, 82, 90, 92, 94, 96, 118, 120, 124, 138, 138, 139, 140, 149, 150, 160, 168, 182]}, "dispersion_cm-1": {"(ζ, 0, 0)": {"ζ = 0": [0, 0, 0, 48, 55, 56, 68, 76, 79, 82, 105, 110, 117, 122, 130, 132, 134, 134, 144, 156, 161, 161, 188, 212], "ζ = 1/8*": [14, 15, 20, 48, 57, 57, 69, 75, 79, 81, 104, 108, 115, 123, 126, 133, 134, 138, 144, 154, 158, 167, 186, 211], "ζ = 1/4*": [27, 28, 40, 50, 60, 62, 70, 72, 77, 80, 99, 104, 109, 118, 124, 135, 137, 143, 143, 152, 157, 172, 182, 211], "ζ = 3/8*": [36, 41, 54, 57, 63, 63, 68, 71, 78, 80, 95, 97, 100, 115, 125, 136, 142, 142, 145, 153, 156, 175, 178, 210], "ζ = 1/2": [38, 49, 58, 59, 60, 66, 67, 75, 76, 84, 87, 92, 98, 114, 126, 137, 142, 145, 146, 153, 155, 175, 176, 210]}, "(0, ζ, 0)": {"ζ = 0": [0, 0, 0, 50, 54, 64, 67, 78, 79, 81, 109, 111, 121, 122, 122, 130, 134, 134, 134, 156, 161, 177, 192, 200], "ζ = 1/8*": [19, 23, 39, 58, 61, 66, 67, 77, 81, 83, 108, 109, 120, 123, 125, 129, 132, 135, 136, 151, 159, 174, 187, 199], "ζ = 1/4*": [35, 41, 63, 68, 68, 71, 72, 74, 79, 102, 103, 105, 115, 124, 126, 129, 133, 136, 141, 143, 155, 167, 175, 195], "ζ = 3/8*": [45, 48, 63, 68, 70, 75, 77, 80, 92, 95, 102, 107, 118, 123, 123, 130, 136, 139, 140, 145, 156, 156, 167, 189], "ζ = 1/2": [46, 49, 60, 68, 69, 76, 78, 84, 90, 100, 103, 103, 119, 121, 122, 133, 136, 136, 141, 147, 150, 160, 166, 184]}, "(0, 0, ζ)": {"ζ = 0": [0, 0, 0, 48, 54, 56, 67, 76, 79, 82, 105, 111, 120, 122, 127, 130, 134, 134, 138, 144, 156, 161, 178, 208], "ζ = 1/8*": [12, 12, 18, 48, 56, 58, 66, 75, 79, 82, 104, 109, 118, 123, 123, 131, 134, 134, 137, 144, 157, 163, 178, 208], "ζ = 1/4*": [22, 22, 35, 50, 61, 61, 66, 71, 80, 83, 101, 106, 113, 117, 124, 132, 135, 135, 136, 144, 158, 166, 178, 208], "ζ = 3/8*": [29, 31, 49, 54, 62, 64, 66, 69, 82, 84, 97, 101, 103, 114, 125, 133, 135, 136, 137, 144, 159, 170, 178, 207], "ζ = 1/2": [31, 34, 54, 59, 59, 61, 66, 74, 83, 85, 96, 97, 98, 113, 125, 133, 134, 137, 138, 144, 159, 171, 178, 207]}}, "density_of_states": {"bin_width_cm-1": 20, "percent_of_modes": [0, 2, 11, 19, 11, 12, 19, 14, 6, 5, 1]}, "mean_frequency_cm-1": 109, "mean_frequency_by_element_cm-1": {"Rb": 80, "Y": 134, "Bi": 75, "Se": 125}, "debye_temperature_of_the_mean_frequency_K": 208, "widest_gap_cm-1": 0, "zero_point_energy_meV_per_atom": 20.2, "vibrational_free_energy_meV_per_atom": {"50 K": 19, "100 K": 12, "200 K": -16, "298 K": -56, "600 K": -222, "1000 K": -502}, "vibrational_entropy_J_per_K_mol_atoms": {"50 K": 7.2, "100 K": 18.7, "200 K": 34.0, "298 K": 43.6, "600 K": 60.8, "1000 K": 73.5}, "isochoric_heat_capacity_J_per_K_mol_atoms": {"50 K": 12.4, "100 K": 20.1, "200 K": 23.6, "298 K": 24.3, "600 K": 24.8, "1000 K": 24.9}, "isochoric_specific_heat_at_298_K_J_per_g_K": 0.248, "mean_on_site_force_constant_N_per_m": {"Rb": 35, "Y": 108, "Bi": 87, "Se": 78}, "rms_displacement_along_one_axis_at_298_K_Å": {"Rb": 0.131, "Y": 0.097, "Bi": 0.108, "Se": 0.1}, "rms_displacement_along_one_axis_at_0_K_Å": {"Rb": 0.052, "Y": 0.042, "Bi": 0.037, "Se": 0.044}, "rms_displacement_by_axis_at_298_K_Å": {"Rb": {"a": 0.137, "b": 0.135, "c": 0.122}, "Y": {"a": 0.097, "b": 0.092, "c": 0.102}, "Bi": {"a": 0.106, "b": 0.103, "c": 0.11}, "Se": {"a": 0.103, "b": 0.098, "c": 0.101}}}, "structure": {"cell": {"a": 7.389, "b": 4.238, "c": 8.263, "beta": 107.09}, "sites": [["Rb", "1a", 0, 0, 0], ["Rb", "1e", 0.5, 0.5, 0], ["Y", "1f", 0, 0.5, 0.5], ["Bi", "1g", 0.5, 0, 0.5], ["Se", "2m", 0.227, 0, 0.6991], ["Se", "2n", 0.259, 0.5, 0.2973]], "relaxed_in": "r²SCAN+rVV10", "starting_structure": "a calculated one from the Alexandria database"}, "ground_state": {"method": "r²SCAN+rVV10", "program": "dft", "energy_above_hull_meV_per_atom": 0, "magnetic_order": "none"}, "notes_on_the_results": {"notes": ["The zone's boundary is listed only where a wave doubles the cell. The softest mode there has 66% of its kinetic energy on Bi and 26% on Se, and moves the atoms mostly along b. Bi moves furthest.", "The spectrum has no gap wider than 6 cm⁻¹."]}, "run_times": {"this_property": ["r²SCAN+rVV10 single point, 25 runs (8 atoms, 96 k-points): 33 to 87 s each on 4 vCPUs (Intel Xeon), summing to 23 min.", "r²SCAN+rVV10 single point, 53 runs (16 atoms, 48 k-points): 12 to 35 s each on 16 vCPUs, summing to 20 min.", "r²SCAN DFPT permittivity and Born charges with their ground state (8 atoms, 72 k-points, further k-points of its own for the field's response): 37 s on 16 vCPUs (Intel Xeon).", "phonopy, phonon spectrum and thermal properties from given force constants (8 atoms): 2 s on 4 vCPUs (Intel Xeon).", "phonopy, phonon density of states from given force constants (8 atoms): 1 s on 4 vCPUs (Intel Xeon).", "phonopy, phonon dispersion from given force constants (8 atoms): 1 s on 4 vCPUs (Intel Xeon).", "Together these used 7.0 vCPU-hours."]}}